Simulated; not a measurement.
{"formula": "CaSn2S4", "space_group": "Pnma", "property": "electric field gradients and quadrupole couplings", "method": {"name": "r²SCAN+rVV10", "program": "dft", "known_error": "In our tests on 74 crystals, 83 quadrupole couplings of various elements lay typically 10% from the measured ones, and within 25% four times in five, though small ones can be far off."}, "notes": ["The gradients are for atoms at rest. Vzz is the tensor's principal value of largest size. A coupling is the size of eQVzz/h, for the isotope's tabulated quadrupole moment Q (Stone, IAEA, INDC(NDS)-0833, 2021). A site's number counts its element's sites in the structure's order.", "Spin–orbit coupling is left out, which can move the gradients at and beside Sn. In our tests it moved some heavy elements' by next to nothing, and Bi's in Bi₂Se₃ by over half.", "The remaining notes are on the crystal's structure and ground state.", "The gap in r²SCAN+rVV10 is typically 20 to 30% too narrow, by our tests."], "structure": {"cell": {"a": 13.993, "b": 8.152, "c": 6.644}, "sites": [["Ca", "4c", 0.2277, 0.25, 0.488], ["Sn", "4a", 0, 0, 0], ["Sn", "4c", 0.4026, 0.25, 0.9151], ["S", "4c", 0.0626, 0.25, 0.7213], ["S", "4c", 0.4027, 0.25, 0.2725], ["S", "8d", 0.1734, 0.5225, 0.247]], "relaxed_in": "r²SCAN+rVV10", "starting_structure": "a calculated one from the Open Quantum Materials Database"}, "values": {"sites": {"Ca": {"Vzz_1e21_V_per_m2": 0.81, "asymmetry": 0.17, "isotope": "43Ca", "quadrupole_coupling_size_MHz": 0.804, "highest_NQR_line_MHz": 0.172}, "Sn1": {"Vzz_1e21_V_per_m2": -2.91, "asymmetry": 0.45}, "Sn2": {"Vzz_1e21_V_per_m2": -3.36, "asymmetry": 0.63}, "S1": {"Vzz_1e21_V_per_m2": 9.94, "asymmetry": 0.15, "Vzz_axis": "towards a neighbouring Sn", "isotope": "33S", "quadrupole_coupling_size_MHz": 16.7, "highest_NQR_line_MHz": 8.37}, "S2": {"Vzz_1e21_V_per_m2": 14.1, "asymmetry": 0.1, "Vzz_axis": "towards a neighbouring Sn", "isotope": "33S", "quadrupole_coupling_size_MHz": 23.7, "highest_NQR_line_MHz": 11.9}, "S3": {"Vzz_1e21_V_per_m2": 12.0, "asymmetry": 0.37, "Vzz_axis": "towards a neighbouring Sn", "isotope": "33S", "quadrupole_coupling_size_MHz": 20.1, "highest_NQR_line_MHz": 10.3}}}, "ground_state": {"method": "r²SCAN+rVV10", "program": "dft", "energy_above_hull_meV_per_atom": 79, "magnetic_order": "none"}, "notes_on_the_results": {"notes": ["By Löwdin's projections, S1's p orbital along the axis of Vzz holds 1.41 electrons, and the two across it 1.66 each on average; S2's p orbital along the axis of Vzz holds 1.32 electrons, and the two across it 1.69 each on average; S3's p orbital along the axis of Vzz holds 1.38 electrons, and the two across it 1.69 each on average. These counts move charge from anions to cations, so they compare only between sites with like neighbours, and to about 0.03 electron. In our tests such counts followed large changes of a gradient, but not always those of about 10%."]}, "run_times": {"this_property": ["r²SCAN+rVV10 single point with electric field gradients (28 atoms, 48 k-points): 20 s on 16 vCPUs (AMD EPYC).", "r²SCAN+rVV10 single point (28 atoms, 48 k-points): 29 s on 16 vCPUs (AMD EPYC).", "Together these used 13 vCPU-minutes."]}}